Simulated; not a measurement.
{"material": "amorphous Zn₀.₉Zr₀.₁O₁.₁ on GaN", "family": "amorphous insulators on GaN and silicon carbide", "design": {"channel": "GaN", "host": "Zn", "guest": "Zr", "share": 0.1, "nitrogen": 0}, "what": "one periodic stack of amorphous Zn₀.₉Zr₀.₁O₁.₁ and GaN(0001), with two interfaces", "formula": "Ga120Zn60Zr7H18N120O83", "method": "Quenched from the melt with the learned potential PET-MAD, and partly relaxed in r²SCAN with the channel's inner planes held. The barriers use this stack's line-up, HSE06 edges for the channel, and dielectric-dependent PBE0 edges for the vibrating glass. The channel is two mirrored halves, whose backs are capped with hydrogen and face each other across a gap.", "check_against_measurements": {"summary": "Barriers for holes were compared with 18 photoemission values from three groups, mostly of simple oxides on GaN. A change of insulator within one group's values was 0.63 eV off, against 1.03 eV for predicting no change, but among the metal oxides alone it was hardly better than predicting no change. Barriers for electrons failed the same check (1.6 eV off, no better than no change), and oxynitrides, the interface's own dipole and the other properties are unchecked.", "properties": {"barrier for holes": {"bar": "missed, with an error in a change of 0.63 eV, where 0.5 was allowed and predicting no change gives 1.03", "least_change_taken_as_resolved": "0.65 eV"}}, "failed": {"barrier for electrons": "an error in a change of 1.63 eV, against a bar of 0.50 and 1.60 for predicting no change"}}, "known_limit": "Against 12 measured cases on GaN and SiC, ten of this method's conduction edges were within about 0.8 eV, as often high as low. MgO's was about 3 eV too low, and that of an oxide of Al and Ti 1.5 eV too high. So a change in the barrier for electrons between insulators was no better than predicting none.", "caveats": ["By our own rule, a cell is partly crystallised if its cations' strongest Bragg peak is over half a perfect crystal's. Glassy ones have 0.15 to 0.4 of it, and some lie between.", "The hybrid's gaps of these glasses can miss those of real films by about 2 eV either way. Silica's is 9.9 eV against a measured 8.9 (Afanas'ev and Stesmans, 2000), and MgO's barriers on GaN are 2.3 eV for holes and 0.1 for electrons, against a measured 1.2 and 2.8 (Supardan and colleagues, 2019)."], "against_photoemission": "This very pair wasn't compared. In the check's ZnO on GaN, the barrier for holes is 0.71 eV below one group's measured value. This design may miss by another amount.", "quench_ps": 14.7, "partly_crystallised": false, "strongest_bragg_peak_of_the_cations": 0.446, "barriers_ev": {"electrons": -0.294, "holes": 0.463}, "r2scan_gap_at_one_k_point_ev": 2.17, "largest_force_left_ev_angstrom": 0.05, "structure_from_learned_potential": {"lattice_angstrom": [[9.567, 5.524, 0.0], [-9.567, 5.524, 0.0], [0.0, 0.0, 48.984]], "sites_fractional": [["Ga", 0.0056, 0.5005, 0.5728], ["Ga", 0.1686, 0.835, 0.5717], ["Ga", 0.003, 0.9996, 0.5749], ["Ga", 0.1684, 0.3346, 0.5729], ["Ga", 0.3378, 0.6674, 0.5715], ["Ga", 0.3362, 0.1698, 0.5724], ["Ga", 0.503, 0.502, 0.5725], ["Ga", 0.6714, 0.8348, 0.5727], ["Ga", 0.5031, 0.0013, 0.5696], ["Ga", 0.6682, 0.3331, 0.5721], ["Ga", 0.8355, 0.6657, 0.5732], ["Ga", 0.8361, 0.1676, 0.5738], ["N", 0.1703, 0.6683, 0.5596], ["N", 0.3349, 0.0028, 0.5589], ["N", 0.1676, 0.1665, 0.5606], ["N", 0.3353, 0.4991, 0.5593], ["N", 0.5044, 0.8336, 0.559], ["N", 0.5025, 0.3351, 0.5596], ["N", 0.6701, 0.6673, 0.5598], ["N", 0.8383, 0.0023, 0.5605], ["N", 0.6718, 0.1689, 0.5591], ["N", 0.8371, 0.5003, 0.56], ["N", 0.0001, 0.8334, 0.5601], ["N", 0.0017, 0.3326, 0.5599], ["Ga", 0.167, 0.6667, 0.5197], ["Ga", 0.3332, 0.0005, 0.5193], ["Ga", 0.1663, 0.1663, 0.5203], ["Ga", 0.3335, 0.4994, 0.5196], ["Ga", 0.5007, 0.8328, 0.5193], ["Ga", 0.5002, 0.3335, 0.5197], ["Ga", 0.6673, 0.6669, 0.5199], ["Ga", 0.8345, 0.0007, 0.5204], ["Ga", 0.6684, 0.1676, 0.5195], ["Ga", 0.8341, 0.5003, 0.52], ["Ga", 0.9996, 0.8336, 0.5201], ["Ga", 1.0, 0.333, 0.52], ["N", 0.0, 0.5, 0.5067], ["N", 0.1667, 0.8333, 0.5067], ["N", 0.0, 0.0, 0.5067], ["N", 0.1667, 0.3333, 0.5067], ["N", 0.3333, 0.6667, 0.5067], ["N", 0.3333, 0.1667, 0.5067], ["N", 0.5, 0.5, 0.5067], ["N", 0.6667, 0.8333, 0.5067], ["N", 0.5, 0.0, 0.5067], ["N", 0.6667, 0.3333, 0.5067], ["N", 0.8333, 0.6667, 0.5067], ["N", 0.8333, 0.1667, 0.5067], ["Ga", 0.0, 0.5, 0.4667], ["Ga", 0.1667, 0.8333, 0.4667], ["Ga", 0.0, 0.0, 0.4667], ["Ga", 0.1667, 0.3333, 0.4667], ["Ga", 0.3333, 0.6667, 0.4667], ["Ga", 0.3333, 0.1667, 0.4667], ["Ga", 0.5, 0.5, 0.4667], ["Ga", 0.6667, 0.8333, 0.4667], ["Ga", 0.5, 0.0, 0.4667], ["Ga", 0.6667, 0.3333, 0.4667], ["Ga", 0.8333, 0.6667, 0.4667], ["Ga", 0.8333, 0.1667, 0.4667], ["N", 0.1667, 0.6667, 0.4537], ["N", 0.3333, 1.0, 0.4537], ["N", 0.1667, 0.1667, 0.4537], ["N", 0.3333, 0.5, 0.4537], ["N", 0.5, 0.8333, 0.4537], ["N", 0.5, 0.3333, 0.4537], ["N", 0.6667, 0.6667, 0.4537], ["N", 0.8333, 1.0, 0.4537], ["N", 0.6667, 0.1667, 0.4537], ["N", 0.8333, 0.5, 0.4537], ["N", 0.0, 0.8333, 0.4537], ["N", 1.0, 0.3333, 0.4537], ["Ga", 0.1667, 0.6667, 0.4137], ["Ga", 0.3333, 1.0, 0.4137], ["Ga", 0.1667, 0.1667, 0.4137], ["Ga", 0.3333, 0.5, 0.4137], ["Ga", 0.5, 0.8333, 0.4137], ["Ga", 0.5, 0.3333, 0.4137], ["Ga", 0.6667, 0.6667, 0.4137], ["Ga", 0.8333, 1.0, 0.4137], ["Ga", 0.6667, 0.1667, 0.4137], ["Ga", 0.8333, 0.5, 0.4137], ["Ga", 0.0, 0.8333, 0.4137], ["Ga", 1.0, 0.3333, 0.4137], ["N", 0.0, 0.5, 0.4007], ["N", 0.1667, 0.8333, 0.4007], ["N", 0.0, 0.0, 0.4007], ["N", 0.1667, 0.3333, 0.4007], ["N", 0.3333, 0.6667, 0.4007], ["N", 0.3333, 0.1667, 0.4007], ["N", 0.5, 0.5, 0.4007], ["N", 0.6667, 0.8333, 0.4007], ["N", 0.5, 0.0, 0.4007], ["N", 0.6667, 0.3333, 0.4007], ["N", 0.8333, 0.6667, 0.4007], ["N", 0.8333, 0.1667, 0.4007], ["Ga", 0.0, 0.5, 0.3607], ["Ga", 0.1667, 0.8333, 0.3607], ["Ga", 0.0, 0.0, 0.3607], ["Ga", 0.1667, 0.3333, 0.3607], ["Ga", 0.3333, 0.6667, 0.3607], ["Ga", 0.3333, 0.1667, 0.3607], ["Ga", 0.5, 0.5, 0.3607], ["Ga", 0.6667, 0.8333, 0.3607], ["Ga", 0.5, 0.0, 0.3607], ["Ga", 0.6667, 0.3333, 0.3607], ["Ga", 0.8333, 0.6667, 0.3607], ["Ga", 0.8333, 0.1667, 0.3607], ["N", 0.1667, 0.6667, 0.3476], ["N", 0.3333, 1.0, 0.3476], ["N", 0.1667, 0.1667, 0.3476], ["N", 0.3333, 0.5, 0.3476], ["N", 0.5, 0.8333, 0.3476], ["N", 0.5, 0.3333, 0.3476], ["N", 0.6667, 0.6667, 0.3476], ["N", 0.8333, 1.0, 0.3476], ["N", 0.6667, 0.1667, 0.3476], ["N", 0.8333, 0.5, 0.3476], ["N", 0.0, 0.8333, 0.3476], ["N", 1.0, 0.3333, 0.3476], ["H", 0.3333, 1.0, 0.3268], ["H", 0.1667, 0.1667, 0.3268], ["H", 0.3333, 0.5, 0.3268], ["H", 0.5, 0.8333, 0.3268], ["H", 0.6667, 0.6667, 0.3268], ["H", 0.6667, 0.1667, 0.3268], ["H", 0.8333, 0.5, 0.3268], ["H", 0.0, 0.8333, 0.3268], ["H", 1.0, 0.3333, 0.3268], ["Ga", 0.0051, 0.5025, 0.0006], ["Ga", 0.1671, 0.8386, 0.9989], ["Ga", 0.9975, 0.9996, 0.999], ["Ga", 0.167, 0.3351, 1.0], ["Ga", 0.333, 0.6677, 0.9999], ["Ga", 0.336, 0.1716, 0.9992], ["Ga", 0.5043, 0.5036, 0.0008], ["Ga", 0.6643, 0.8347, 0.9989], ["Ga", 0.501, 0.0042, 0.0009], ["Ga", 0.6684, 0.3356, 0.0012], ["Ga", 0.8373, 0.6734, 0.0011], ["Ga", 0.8348, 0.1695, 0.9994], ["N", 0.1686, 0.6716, 0.0127], ["N", 0.3338, 0.0039, 0.0127], ["N", 0.1659, 0.1674, 0.0122], ["N", 0.3343, 0.5014, 0.0129], ["N", 0.4989, 0.8349, 0.0128], ["N", 0.5018, 0.336, 0.0135], ["N", 0.669, 0.6717, 0.0133], ["N", 0.8317, 0.0013, 0.0122], ["N", 0.6693, 0.1692, 0.0135], ["N", 0.8372, 0.504, 0.0129], ["N", 0.0029, 0.8384, 0.0135], ["N", 0.0009, 0.3343, 0.0132], ["Ga", 0.1672, 0.6678, 0.0527], ["Ga", 0.3331, 0.0004, 0.0527], ["Ga", 0.1666, 0.1664, 0.0524], ["Ga", 0.3333, 0.5001, 0.0529], ["Ga", 0.5001, 0.8334, 0.0528], ["Ga", 0.4999, 0.3333, 0.0531], ["Ga", 0.6671, 0.6677, 0.053], ["Ga", 0.8332, 0.9999, 0.0524], ["Ga", 0.6674, 0.1668, 0.0532], ["Ga", 0.8341, 0.5008, 0.053], ["Ga", 0.001, 0.8345, 0.053], ["Ga", 1.0, 0.3331, 0.053], ["N", 0.0, 0.5, 0.0661], ["N", 0.1667, 0.8333, 0.0661], ["N", 0.0, 0.0, 0.0661], ["N", 0.1667, 0.3333, 0.0661], ["N", 0.3333, 0.6667, 0.0661], ["N", 0.3333, 0.1667, 0.0661], ["N", 0.5, 0.5, 0.0661], ["N", 0.6667, 0.8333, 0.0661], ["N", 0.5, 0.0, 0.0661], ["N", 0.6667, 0.3333, 0.0661], ["N", 0.8333, 0.6667, 0.0661], ["N", 0.8333, 0.1667, 0.0661], ["Ga", 0.0, 0.5, 0.106], ["Ga", 0.1667, 0.8333, 0.106], ["Ga", 0.0, 0.0, 0.106], ["Ga", 0.1667, 0.3333, 0.106], ["Ga", 0.3333, 0.6667, 0.106], ["Ga", 0.3333, 0.1667, 0.106], ["Ga", 0.5, 0.5, 0.106], ["Ga", 0.6667, 0.8333, 0.106], ["Ga", 0.5, 0.0, 0.106], ["Ga", 0.6667, 0.3333, 0.106], ["Ga", 0.8333, 0.6667, 0.106], ["Ga", 0.8333, 0.1667, 0.106], ["N", 0.1667, 0.6667, 0.1191], ["N", 0.3333, 1.0, 0.1191], ["N", 0.1667, 0.1667, 0.1191], ["N", 0.3333, 0.5, 0.1191], ["N", 0.5, 0.8333, 0.1191], ["N", 0.5, 0.3333, 0.1191], ["N", 0.6667, 0.6667, 0.1191], ["N", 0.8333, 1.0, 0.1191], ["N", 0.6667, 0.1667, 0.1191], ["N", 0.8333, 0.5, 0.1191], ["N", 0.0, 0.8333, 0.1191], ["N", 1.0, 0.3333, 0.1191], ["Ga", 0.1667, 0.6667, 0.1591], ["Ga", 0.3333, 1.0, 0.1591], ["Ga", 0.1667, 0.1667, 0.1591], ["Ga", 0.3333, 0.5, 0.1591], ["Ga", 0.5, 0.8333, 0.1591], ["Ga", 0.5, 0.3333, 0.1591], ["Ga", 0.6667, 0.6667, 0.1591], ["Ga", 0.8333, 1.0, 0.1591], ["Ga", 0.6667, 0.1667, 0.1591], ["Ga", 0.8333, 0.5, 0.1591], ["Ga", 0.0, 0.8333, 0.1591], ["Ga", 1.0, 0.3333, 0.1591], ["N", 0.0, 0.5, 0.1721], ["N", 0.1667, 0.8333, 0.1721], ["N", 0.0, 0.0, 0.1721], ["N", 0.1667, 0.3333, 0.1721], ["N", 0.3333, 0.6667, 0.1721], ["N", 0.3333, 0.1667, 0.1721], ["N", 0.5, 0.5, 0.1721], ["N", 0.6667, 0.8333, 0.1721], ["N", 0.5, 0.0, 0.1721], ["N", 0.6667, 0.3333, 0.1721], ["N", 0.8333, 0.6667, 0.1721], ["N", 0.8333, 0.1667, 0.1721], ["Ga", 0.0, 0.5, 0.2121], ["Ga", 0.1667, 0.8333, 0.2121], ["Ga", 0.0, 0.0, 0.2121], ["Ga", 0.1667, 0.3333, 0.2121], ["Ga", 0.3333, 0.6667, 0.2121], ["Ga", 0.3333, 0.1667, 0.2121], ["Ga", 0.5, 0.5, 0.2121], ["Ga", 0.6667, 0.8333, 0.2121], ["Ga", 0.5, 0.0, 0.2121], ["Ga", 0.6667, 0.3333, 0.2121], ["Ga", 0.8333, 0.6667, 0.2121], ["Ga", 0.8333, 0.1667, 0.2121], ["N", 0.1667, 0.6667, 0.2251], ["N", 0.3333, 1.0, 0.2251], ["N", 0.1667, 0.1667, 0.2251], ["N", 0.3333, 0.5, 0.2251], ["N", 0.5, 0.8333, 0.2251], ["N", 0.5, 0.3333, 0.2251], ["N", 0.6667, 0.6667, 0.2251], ["N", 0.8333, 1.0, 0.2251], ["N", 0.6667, 0.1667, 0.2251], ["N", 0.8333, 0.5, 0.2251], ["N", 0.0, 0.8333, 0.2251], ["N", 1.0, 0.3333, 0.2251], ["H", 0.3333, 1.0, 0.246], ["H", 0.1667, 0.1667, 0.246], ["H", 0.3333, 0.5, 0.246], ["H", 0.5, 0.8333, 0.246], ["H", 0.6667, 0.6667, 0.246], ["H", 0.6667, 0.1667, 0.246], ["H", 0.8333, 0.5, 0.246], ["H", 0.0, 0.8333, 0.246], ["H", 1.0, 0.3333, 0.246], ["O", 0.8471, 0.6822, 0.9633], ["O", 0.6413, 0.9469, 0.6586], ["O", 0.8129, 0.8257, 0.9178], ["O", 0.8589, 0.006, 0.8604], ["O", 0.3403, 0.8348, 0.9209], ["O", 0.3895, 0.9119, 0.8033], ["O", 0.5051, 0.5052, 0.6107], ["O", 0.6769, 0.3386, 0.9634], ["Zr", 0.9989, 0.8394, 0.9307], ["O", 0.8318, 0.6544, 0.6116], ["Zn", 0.4888, 0.8417, 0.945], ["Zn", 0.1626, 0.8753, 0.8678], ["O", 0.0893, 0.4844, 0.7413], ["Zn", 0.6545, 0.1928, 0.7493], ["Zn", 0.0454, 0.0605, 0.8876], ["Zn", 0.6701, 0.5104, 0.8471], ["O", 0.8691, 0.5292, 0.8615], ["O", 0.8241, 0.8138, 0.658], ["Zn", 0.1936, 0.8179, 0.6794], ["Zn", 0.9851, 0.3296, 0.6363], ["Zn", 0.6509, 0.8, 0.6773], ["O", 0.8384, 0.178, 0.9609], ["Zr", 0.8547, 0.9225, 0.8071], ["O", 0.3202, 0.3317, 0.6562], ["O", 0.3658, 0.2111, 0.8108], ["O", 0.0149, 0.4992, 0.9622], ["O", 0.1989, 0.5339, 0.6585], ["O", 0.831, 0.3418, 0.9182], ["Zn", 0.5625, 0.6566, 0.7355], ["O", 0.4515, 0.6777, 0.7634], ["O", 0.9157, 0.1573, 0.7251], ["Zn", 0.249, 0.7109, 0.8198], ["Zn", 0.2009, 0.2046, 0.7918], ["Zn", 0.8732, 0.7912, 0.6976], ["Zn", 0.4767, 0.9968, 0.8381], ["Zn", 0.4913, 0.9493, 0.6786], ["O", 0.329, 0.6612, 0.9615], ["O", 0.1641, 0.3393, 0.9615], ["Zn", 0.749, 0.4751, 0.7316], ["Zn", 0.5103, 0.8418, 0.6262], ["O", 0.8171, 0.3965, 0.7599], ["O", 0.173, 0.3423, 0.611], ["O", 0.1631, 0.8454, 0.961], ["Zr", 0.34, 0.0034, 0.6315], ["O", 0.7092, 0.8103, 0.7147], ["O", 0.5168, 0.8701, 0.862], ["Zn", 0.6764, 0.6724, 0.6301], ["Zn", 0.3298, 0.0137, 0.9385], ["O", 0.3061, 0.3781, 0.7693], ["O", 0.5037, 0.0034, 0.6071], ["Zn", 0.1613, 0.1618, 0.945], ["O", 0.5134, 0.5111, 0.9631], ["O", 0.0247, 0.121, 0.8097], ["Zn", 0.1712, 0.6851, 0.9412], ["Zn", 0.1675, 0.6649, 0.6307], ["Zn", 0.5251, 0.8673, 0.781], ["O", 0.6848, 0.0242, 0.9152], ["O", 0.1958, 0.72, 0.8598], ["Zr", 0.4664, 0.4371, 0.6896], ["O", 0.8539, 0.3839, 0.6572], ["Zn", 0.5079, 0.3444, 0.6296], ["Zn", 0.0607, 0.5234, 0.8687], ["O", 0.3428, 0.1741, 0.6111], ["O", 0.0031, 0.8638, 0.8832], ["O", 0.1714, 0.0233, 0.9195], ["Zn", 0.2042, 0.3581, 0.8918], ["O", 0.1729, 0.2226, 0.8644], ["O", 0.2151, 0.0794, 0.7633], ["Zn", 0.2637, 0.4967, 0.7435], ["O", 0.9947, 0.1662, 0.6551], ["O", 0.3751, 0.544, 0.7101], ["O", 0.3433, 0.8338, 0.6478], ["O", 0.0682, 0.6321, 0.8028], ["O", 0.5085, 0.3515, 0.8654], ["Zn", 0.5296, 0.4986, 0.8914], ["O", 0.607, 0.4216, 0.6649], ["Zn", 0.2114, 0.0942, 0.6926], ["Zn", 0.92, 0.629, 0.8225], ["Zn", 0.563, 0.3157, 0.7983], ["O", 0.6534, 0.8639, 0.8101], ["O", 0.1249, 0.4752, 0.9041], ["Zn", 0.8391, 0.49, 0.6253], ["O", 0.3417, 0.1874, 0.9615], ["O", 0.5796, 0.4888, 0.7269], ["O", 0.3415, 0.0352, 0.8601], ["Zn", 0.7679, 0.9774, 0.7397], ["Zn", 0.8162, 0.9859, 0.9391], ["O", 0.7232, 0.4339, 0.8173], ["Zn", 0.5123, 0.347, 0.9422], ["O", 0.0386, 0.7022, 0.6565], ["Zn", 0.0388, 0.9946, 0.7466], ["O", 0.3487, 0.6629, 0.6092], ["O", 0.6637, 0.3295, 0.6102], ["O", 0.9751, 0.3526, 0.848], ["O", 0.6487, 0.8288, 0.9607], ["Zn", 0.3441, 0.0442, 0.7855], ["O", 0.9862, 0.9931, 0.961], ["O", 0.5082, 0.6176, 0.6608], ["O", 0.8695, 0.917, 0.7664], ["O", 0.0131, 0.5003, 0.6107], ["Zn", 0.3875, 0.2763, 0.7474], ["Zn", 0.007, 0.2029, 0.843], ["Zn", 0.9117, 0.3277, 0.7295], ["O", 0.2101, 0.9957, 0.6615], ["O", 0.6446, 0.1567, 0.8564], ["Zn", 0.6662, 0.1619, 0.627], ["Zn", 0.3452, 0.5053, 0.9471], ["Zn", 0.3588, 0.803, 0.8844], ["Zr", 0.0049, 0.341, 0.9341], ["O", 0.0274, 0.1844, 0.9161], ["Zn", 0.987, 0.8234, 0.6336], ["O", 0.5101, 0.0163, 0.963], ["Zr", 0.6644, 0.1689, 0.9367], ["Zn", 0.8464, 0.5126, 0.9504], ["Zn", 0.9672, 0.1263, 0.6918], ["O", 0.7253, 0.2922, 0.7131], ["O", 0.1745, 0.8466, 0.6093], ["O", 0.3367, 0.8239, 0.7018], ["O", 0.8857, 0.6327, 0.7095], ["O", 0.0085, 0.9978, 0.6133], ["Zn", 0.8366, 0.9976, 0.6337], ["Zn", 0.5165, 0.1896, 0.8796], ["Zn", 0.9135, 0.5456, 0.6797], ["O", 0.3503, 0.2508, 0.7089], ["O", 0.0264, 0.9844, 0.7071], ["O", 0.6681, 0.507, 0.9183], ["O", 0.6315, 0.6508, 0.863], ["Zn", 0.8276, 0.5155, 0.8991], ["O", 0.5043, 0.2113, 0.7654], ["O", 0.5247, 0.1236, 0.6569], ["O", 0.8789, 0.7761, 0.8241], ["Zn", 0.8123, 0.8106, 0.8727], ["O", 0.8311, 0.1665, 0.6123], ["Zn", 0.3754, 0.5392, 0.7926], ["Zn", 0.7041, 0.0257, 0.8748], ["Zn", 0.3266, 0.2078, 0.8489], ["Zn", 0.5406, 0.7352, 0.8398], ["Zn", 0.6803, 0.6691, 0.9433], ["Zn", 0.004, 0.5208, 0.772], ["Zn", 0.1565, 0.1749, 0.6325], ["Zn", 0.7952, 0.3339, 0.8431], ["O", 0.3562, 0.6155, 0.8243], ["Zr", 0.3307, 0.5008, 0.6353], ["O", 0.6752, 0.8349, 0.6106], ["O", 0.9933, 0.657, 0.9204], ["O", 0.6336, 0.0149, 0.7558], ["O", 0.3681, 0.4305, 0.9136], ["Zn", 0.3013, 0.6425, 0.6906], ["O", 0.5038, 0.1766, 0.9184], ["Zn", 0.664, 0.2868, 0.6772]]}, "structure_after_r2scan": {"lattice_angstrom": [[9.567, 5.524, 0.0], [-9.567, 5.524, 0.0], [0.0, 0.0, 48.984]], "sites_fractional": [["Ga", 0.0026, 0.4979, 0.573], ["Ga", 0.1654, 0.8324, 0.572], ["Ga", 0.0005, 0.9973, 0.5752], ["Ga", 0.1652, 0.3317, 0.5732], ["Ga", 0.335, 0.6648, 0.5719], ["Ga", 0.3339, 0.1673, 0.5726], ["Ga", 0.4999, 0.4995, 0.5728], ["Ga", 0.6687, 0.8327, 0.5731], ["Ga", 0.4998, 0.9986, 0.5701], ["Ga", 0.6652, 0.3308, 0.5722], ["Ga", 0.8325, 0.6635, 0.5735], ["Ga", 0.8328, 0.1652, 0.5742], ["N", 0.1679, 0.666, 0.5597], ["N", 0.3323, 0.0003, 0.559], ["N", 0.1654, 0.1643, 0.5606], ["N", 0.3324, 0.4967, 0.5595], ["N", 0.5017, 0.8314, 0.5592], ["N", 0.4999, 0.3331, 0.5596], ["N", 0.6672, 0.6653, 0.56], ["N", 0.8358, 0.0002, 0.5607], ["N", 0.6686, 0.1663, 0.5593], ["N", 0.8345, 0.4982, 0.5601], ["N", 0.9973, 0.8314, 0.5602], ["N", 0.9989, 0.3302, 0.56], ["Ga", 0.1667, 0.6665, 0.5199], ["Ga", 0.3329, 0.0003, 0.5195], ["Ga", 0.166, 0.1661, 0.5204], ["Ga", 0.3331, 0.4992, 0.5198], ["Ga", 0.5005, 0.8327, 0.5195], ["Ga", 0.4999, 0.3334, 0.5198], ["Ga", 0.6669, 0.6666, 0.5201], ["Ga", 0.8342, 0.0004, 0.5206], ["Ga", 0.6679, 0.1672, 0.5197], ["Ga", 0.8338, 0.5002, 0.5201], ["Ga", 0.9992, 0.8334, 0.5202], ["Ga", 0.9997, 0.3327, 0.5201], ["N", 0.0, 0.5, 0.5067], ["N", 0.1667, 0.8333, 0.5067], ["N", 0.0, 0.0, 0.5067], ["N", 0.1667, 0.3333, 0.5067], ["N", 0.3333, 0.6667, 0.5067], ["N", 0.3333, 0.1667, 0.5067], ["N", 0.5, 0.5, 0.5067], ["N", 0.6667, 0.8333, 0.5067], ["N", 0.5, 0.0, 0.5067], ["N", 0.6667, 0.3333, 0.5067], ["N", 0.8333, 0.6667, 0.5067], ["N", 0.8333, 0.1667, 0.5067], ["Ga", 0.0, 0.5, 0.4667], ["Ga", 0.1667, 0.8333, 0.4667], ["Ga", 0.0, 0.0, 0.4667], ["Ga", 0.1667, 0.3333, 0.4667], ["Ga", 0.3333, 0.6667, 0.4667], ["Ga", 0.3333, 0.1667, 0.4667], ["Ga", 0.5, 0.5, 0.4667], ["Ga", 0.6667, 0.8333, 0.4667], ["Ga", 0.5, 0.0, 0.4667], ["Ga", 0.6667, 0.3333, 0.4667], ["Ga", 0.8333, 0.6667, 0.4667], ["Ga", 0.8333, 0.1667, 0.4667], ["N", 0.1667, 0.6667, 0.4537], ["N", 0.3333, 1.0, 0.4537], ["N", 0.1667, 0.1667, 0.4537], ["N", 0.3333, 0.5, 0.4537], ["N", 0.5, 0.8333, 0.4537], ["N", 0.5, 0.3333, 0.4537], ["N", 0.6667, 0.6667, 0.4537], ["N", 0.8333, 1.0, 0.4537], ["N", 0.6667, 0.1667, 0.4537], ["N", 0.8333, 0.5, 0.4537], ["N", 0.0, 0.8333, 0.4537], ["N", 1.0, 0.3333, 0.4537], ["Ga", 0.1667, 0.6667, 0.4137], ["Ga", 0.3333, 1.0, 0.4137], ["Ga", 0.1667, 0.1667, 0.4137], ["Ga", 0.3333, 0.5, 0.4137], ["Ga", 0.5, 0.8333, 0.4137], ["Ga", 0.5, 0.3333, 0.4137], ["Ga", 0.6667, 0.6667, 0.4137], ["Ga", 0.8333, 1.0, 0.4137], ["Ga", 0.6667, 0.1667, 0.4137], ["Ga", 0.8333, 0.5, 0.4137], ["Ga", 0.0, 0.8333, 0.4137], ["Ga", 1.0, 0.3333, 0.4137], ["N", 0.0, 0.5, 0.4007], ["N", 0.1667, 0.8333, 0.4007], ["N", 0.0, 0.0, 0.4007], ["N", 0.1667, 0.3333, 0.4007], ["N", 0.3333, 0.6667, 0.4007], ["N", 0.3333, 0.1667, 0.4007], ["N", 0.5, 0.5, 0.4007], ["N", 0.6667, 0.8333, 0.4007], ["N", 0.5, 0.0, 0.4007], ["N", 0.6667, 0.3333, 0.4007], ["N", 0.8333, 0.6667, 0.4007], ["N", 0.8333, 0.1667, 0.4007], ["Ga", 0.0, 0.5, 0.3607], ["Ga", 0.1667, 0.8333, 0.3607], ["Ga", 0.0, 0.0, 0.3607], ["Ga", 0.1667, 0.3333, 0.3607], ["Ga", 0.3333, 0.6667, 0.3607], ["Ga", 0.3333, 0.1667, 0.3607], ["Ga", 0.5, 0.5, 0.3607], ["Ga", 0.6667, 0.8333, 0.3607], ["Ga", 0.5, 0.0, 0.3607], ["Ga", 0.6667, 0.3333, 0.3607], ["Ga", 0.8333, 0.6667, 0.3607], ["Ga", 0.8333, 0.1667, 0.3607], ["N", 0.1667, 0.6667, 0.3476], ["N", 0.3333, 1.0, 0.3476], ["N", 0.1667, 0.1667, 0.3476], ["N", 0.3333, 0.5, 0.3476], ["N", 0.5, 0.8333, 0.3476], ["N", 0.5, 0.3333, 0.3476], ["N", 0.6667, 0.6667, 0.3476], ["N", 0.8333, 1.0, 0.3476], ["N", 0.6667, 0.1667, 0.3476], ["N", 0.8333, 0.5, 0.3476], ["N", 0.0, 0.8333, 0.3476], ["N", 1.0, 0.3333, 0.3476], ["H", 0.3333, 1.0, 0.3268], ["H", 0.1667, 0.1667, 0.3268], ["H", 0.3333, 0.5, 0.3268], ["H", 0.5, 0.8333, 0.3268], ["H", 0.6667, 0.6667, 0.3268], ["H", 0.6667, 0.1667, 0.3268], ["H", 0.8333, 0.5, 0.3268], ["H", 0.0, 0.8333, 0.3268], ["H", 1.0, 0.3333, 0.3268], ["Ga", 0.0045, 0.5011, 0.0003], ["Ga", 0.1656, 0.8373, 0.999], ["Ga", 0.9956, 0.9972, 0.9995], ["Ga", 0.1663, 0.3344, 0.9995], ["Ga", 0.3319, 0.6672, 0.0001], ["Ga", 0.3352, 0.1706, 0.9995], ["Ga", 0.5023, 0.5022, 0.0003], ["Ga", 0.663, 0.834, 0.9987], ["Ga", 0.4996, 0.0027, 0.0008], ["Ga", 0.6677, 0.334, 0.0015], ["Ga", 0.8359, 0.6716, 0.0011], ["Ga", 0.8332, 0.1678, 0.9993], ["N", 0.1672, 0.6704, 0.0128], ["N", 0.3328, 0.0028, 0.0128], ["N", 0.165, 0.1668, 0.0122], ["N", 0.3332, 0.5004, 0.0128], ["N", 0.4981, 0.8342, 0.0129], ["N", 0.5014, 0.3357, 0.0134], ["N", 0.6673, 0.6702, 0.013], ["N", 0.8302, 0.0001, 0.0124], ["N", 0.6682, 0.1675, 0.0135], ["N", 0.8368, 0.5025, 0.013], ["N", 0.0016, 0.8364, 0.0137], ["N", 0.0002, 0.3329, 0.013], ["Ga", 0.1669, 0.6677, 0.0527], ["Ga", 0.3329, 0.0003, 0.0527], ["Ga", 0.1663, 0.1666, 0.0524], ["Ga", 0.3331, 0.4999, 0.0528], ["Ga", 0.5, 0.8334, 0.0528], ["Ga", 0.4998, 0.3335, 0.0531], ["Ga", 0.6667, 0.6675, 0.0528], ["Ga", 0.8327, 0.9999, 0.0524], ["Ga", 0.6672, 0.1665, 0.0531], ["Ga", 0.8341, 0.5006, 0.0529], ["Ga", 0.0007, 0.8341, 0.0531], ["Ga", 1.0, 0.3329, 0.0529], ["N", 0.0, 0.5, 0.0661], ["N", 0.1667, 0.8333, 0.0661], ["N", 0.0, 0.0, 0.0661], ["N", 0.1667, 0.3333, 0.0661], ["N", 0.3333, 0.6667, 0.0661], ["N", 0.3333, 0.1667, 0.0661], ["N", 0.5, 0.5, 0.0661], ["N", 0.6667, 0.8333, 0.0661], ["N", 0.5, 0.0, 0.0661], ["N", 0.6667, 0.3333, 0.0661], ["N", 0.8333, 0.6667, 0.0661], ["N", 0.8333, 0.1667, 0.0661], ["Ga", 0.0, 0.5, 0.106], ["Ga", 0.1667, 0.8333, 0.106], ["Ga", 0.0, 0.0, 0.106], ["Ga", 0.1667, 0.3333, 0.106], ["Ga", 0.3333, 0.6667, 0.106], ["Ga", 0.3333, 0.1667, 0.106], ["Ga", 0.5, 0.5, 0.106], ["Ga", 0.6667, 0.8333, 0.106], ["Ga", 0.5, 0.0, 0.106], ["Ga", 0.6667, 0.3333, 0.106], ["Ga", 0.8333, 0.6667, 0.106], ["Ga", 0.8333, 0.1667, 0.106], ["N", 0.1667, 0.6667, 0.1191], ["N", 0.3333, 1.0, 0.1191], ["N", 0.1667, 0.1667, 0.1191], ["N", 0.3333, 0.5, 0.1191], ["N", 0.5, 0.8333, 0.1191], ["N", 0.5, 0.3333, 0.1191], ["N", 0.6667, 0.6667, 0.1191], ["N", 0.8333, 1.0, 0.1191], ["N", 0.6667, 0.1667, 0.1191], ["N", 0.8333, 0.5, 0.1191], ["N", 0.0, 0.8333, 0.1191], ["N", 1.0, 0.3333, 0.1191], ["Ga", 0.1667, 0.6667, 0.1591], ["Ga", 0.3333, 1.0, 0.1591], ["Ga", 0.1667, 0.1667, 0.1591], ["Ga", 0.3333, 0.5, 0.1591], ["Ga", 0.5, 0.8333, 0.1591], ["Ga", 0.5, 0.3333, 0.1591], ["Ga", 0.6667, 0.6667, 0.1591], ["Ga", 0.8333, 1.0, 0.1591], ["Ga", 0.6667, 0.1667, 0.1591], ["Ga", 0.8333, 0.5, 0.1591], ["Ga", 0.0, 0.8333, 0.1591], ["Ga", 1.0, 0.3333, 0.1591], ["N", 0.0, 0.5, 0.1721], ["N", 0.1667, 0.8333, 0.1721], ["N", 0.0, 0.0, 0.1721], ["N", 0.1667, 0.3333, 0.1721], ["N", 0.3333, 0.6667, 0.1721], ["N", 0.3333, 0.1667, 0.1721], ["N", 0.5, 0.5, 0.1721], ["N", 0.6667, 0.8333, 0.1721], ["N", 0.5, 0.0, 0.1721], ["N", 0.6667, 0.3333, 0.1721], ["N", 0.8333, 0.6667, 0.1721], ["N", 0.8333, 0.1667, 0.1721], ["Ga", 0.0, 0.5, 0.2121], ["Ga", 0.1667, 0.8333, 0.2121], ["Ga", 0.0, 0.0, 0.2121], ["Ga", 0.1667, 0.3333, 0.2121], ["Ga", 0.3333, 0.6667, 0.2121], ["Ga", 0.3333, 0.1667, 0.2121], ["Ga", 0.5, 0.5, 0.2121], ["Ga", 0.6667, 0.8333, 0.2121], ["Ga", 0.5, 0.0, 0.2121], ["Ga", 0.6667, 0.3333, 0.2121], ["Ga", 0.8333, 0.6667, 0.2121], ["Ga", 0.8333, 0.1667, 0.2121], ["N", 0.1667, 0.6667, 0.2251], ["N", 0.3333, 1.0, 0.2251], ["N", 0.1667, 0.1667, 0.2251], ["N", 0.3333, 0.5, 0.2251], ["N", 0.5, 0.8333, 0.2251], ["N", 0.5, 0.3333, 0.2251], ["N", 0.6667, 0.6667, 0.2251], ["N", 0.8333, 1.0, 0.2251], ["N", 0.6667, 0.1667, 0.2251], ["N", 0.8333, 0.5, 0.2251], ["N", 0.0, 0.8333, 0.2251], ["N", 1.0, 0.3333, 0.2251], ["H", 0.3333, 1.0, 0.246], ["H", 0.1667, 0.1667, 0.246], ["H", 0.3333, 0.5, 0.246], ["H", 0.5, 0.8333, 0.246], ["H", 0.6667, 0.6667, 0.246], ["H", 0.6667, 0.1667, 0.246], ["H", 0.8333, 0.5, 0.246], ["H", 0.0, 0.8333, 0.246], ["H", 1.0, 0.3333, 0.246], ["O", 0.8428, 0.6762, 0.9635], ["O", 0.6289, 0.9363, 0.6595], ["O", 0.8102, 0.8197, 0.9189], ["O", 0.8367, 0.9923, 0.8555], ["O", 0.3337, 0.829, 0.9208], ["O", 0.3755, 0.9001, 0.8035], ["O", 0.4989, 0.4997, 0.6109], ["O", 0.6759, 0.3347, 0.9638], ["Zr", 0.9927, 0.8352, 0.931], ["O", 0.8259, 0.6508, 0.6117], ["Zn", 0.4848, 0.8371, 0.9445], ["Zn", 0.1553, 0.8676, 0.8676], ["O", 0.0775, 0.4739, 0.7415], ["Zn", 0.6394, 0.1772, 0.7486], ["Zn", 0.0653, 0.0684, 0.8906], ["Zn", 0.6539, 0.496, 0.8469], ["O", 0.8565, 0.5197, 0.8616], ["O", 0.814, 0.8053, 0.6584], ["Zn", 0.1807, 0.808, 0.6795], ["Zn", 0.9756, 0.3226, 0.637], ["Zn", 0.6395, 0.7899, 0.678], ["O", 0.8331, 0.1745, 0.961], ["Zr", 0.8421, 0.9172, 0.8086], ["O", 0.3089, 0.3225, 0.6562], ["O", 0.3584, 0.2047, 0.8107], ["O", 0.0144, 0.4955, 0.9621], ["O", 0.1892, 0.5252, 0.6586], ["O", 0.8246, 0.3373, 0.9185], ["Zn", 0.5485, 0.644, 0.736], ["O", 0.4349, 0.6619, 0.7637], ["O", 0.9008, 0.1446, 0.7259], ["Zn", 0.2378, 0.7005, 0.8197], ["Zn", 0.1891, 0.1935, 0.7923], ["Zn", 0.8601, 0.7785, 0.6984], ["Zn", 0.4631, 0.9869, 0.8383], ["Zn", 0.4776, 0.9382, 0.679], ["O", 0.3255, 0.6607, 0.962], ["O", 0.1647, 0.3375, 0.9608], ["Zn", 0.7358, 0.4621, 0.7321], ["Zn", 0.5021, 0.8357, 0.6267], ["O", 0.8036, 0.3832, 0.7606], ["O", 0.1656, 0.3358, 0.6112], ["O", 0.1603, 0.8429, 0.9613], ["Zr", 0.3314, 0.9982, 0.6318], ["O", 0.6967, 0.7975, 0.7153], ["O", 0.5015, 0.8581, 0.8617], ["Zn", 0.6689, 0.6663, 0.6306], ["Zn", 0.3267, 0.0095, 0.9385], ["O", 0.2944, 0.3659, 0.7696], ["O", 0.4964, 0.9975, 0.6076], ["Zn", 0.156, 0.1564, 0.9469], ["O", 0.5065, 0.5054, 0.9624], ["O", 0.0146, 0.1144, 0.8099], ["Zn", 0.167, 0.6818, 0.9418], ["Zn", 0.1595, 0.6582, 0.6311], ["Zn", 0.5094, 0.853, 0.7811], ["O", 0.6775, 0.0186, 0.9144], ["O", 0.1836, 0.7108, 0.8596], ["Zr", 0.454, 0.4254, 0.6903], ["O", 0.8426, 0.3747, 0.657], ["Zn", 0.5014, 0.3391, 0.6299], ["Zn", 0.0449, 0.514, 0.8674], ["O", 0.3403, 0.1685, 0.6111], ["O", 0.0018, 0.8692, 0.8833], ["O", 0.1689, 0.0233, 0.9204], ["Zn", 0.2142, 0.3817, 0.8874], ["O", 0.1673, 0.2241, 0.8652], ["O", 0.2013, 0.0659, 0.7639], ["Zn", 0.2517, 0.4851, 0.7442], ["O", 0.9813, 0.157, 0.6558], ["O", 0.3605, 0.5305, 0.7102], ["O", 0.3319, 0.8261, 0.6482], ["O", 0.0557, 0.6227, 0.803], ["O", 0.4962, 0.3459, 0.8672], ["Zn", 0.5328, 0.5062, 0.892], ["O", 0.596, 0.4123, 0.6654], ["Zn", 0.196, 0.0813, 0.693], ["Zn", 0.9083, 0.6209, 0.8228], ["Zn", 0.555, 0.3069, 0.797], ["O", 0.6373, 0.8472, 0.8094], ["O", 0.1064, 0.4623, 0.9023], ["Zn", 0.8339, 0.4864, 0.6254], ["O", 0.341, 0.1862, 0.9618], ["O", 0.5684, 0.4785, 0.7268], ["O", 0.3315, 0.0313, 0.8601], ["Zn", 0.7548, 0.964, 0.7407], ["Zn", 0.8165, 0.9852, 0.9374], ["O", 0.7117, 0.4266, 0.8169], ["Zn", 0.5169, 0.3422, 0.9435], ["O", 0.0262, 0.6913, 0.6566], ["Zn", 0.024, 0.9824, 0.7474], ["O", 0.3435, 0.6572, 0.6096], ["O", 0.6584, 0.3254, 0.6102], ["O", 0.963, 0.3437, 0.8465], ["O", 0.6464, 0.828, 0.9606], ["Zn", 0.3317, 0.0321, 0.7858], ["O", 0.9841, 0.9877, 0.9619], ["O", 0.4986, 0.6076, 0.6612], ["O", 0.8567, 0.9074, 0.7677], ["O", 0.0071, 0.4954, 0.6108], ["Zn", 0.369, 0.2579, 0.7478], ["Zn", 0.9918, 0.1902, 0.844], ["Zn", 0.8989, 0.3157, 0.7306], ["O", 0.1957, 0.9848, 0.6614], ["O", 0.6321, 0.1473, 0.8561], ["Zn", 0.6584, 0.1575, 0.6273], ["Zn", 0.3428, 0.5064, 0.9462], ["Zn", 0.3452, 0.7838, 0.8848], ["Zr", 0.9995, 0.3336, 0.9333], ["O", 0.0079, 0.1671, 0.9176], ["Zn", 0.9798, 0.8191, 0.6345], ["O", 0.5061, 0.0121, 0.963], ["Zr", 0.6597, 0.1618, 0.9365], ["Zn", 0.8459, 0.5084, 0.9505], ["Zn", 0.9513, 0.1125, 0.6924], ["O", 0.7146, 0.2816, 0.7133], ["O", 0.1678, 0.8417, 0.6094], ["O", 0.3216, 0.8127, 0.7023], ["O", 0.8742, 0.6207, 0.71], ["O", 0.003, 0.9938, 0.6135], ["Zn", 0.8274, 0.9905, 0.6341], ["Zn", 0.5064, 0.1815, 0.8798], ["Zn", 0.9008, 0.5346, 0.6801], ["O", 0.3373, 0.2378, 0.709], ["O", 0.0119, 0.9725, 0.7078], ["O", 0.6608, 0.4997, 0.9188], ["O", 0.6313, 0.6471, 0.8617], ["Zn", 0.8207, 0.5091, 0.8994], ["O", 0.4909, 0.1974, 0.765], ["O", 0.5135, 0.1142, 0.6574], ["O", 0.8754, 0.7744, 0.8258], ["Zn", 0.8202, 0.8074, 0.8673], ["O", 0.8235, 0.1615, 0.6124], ["Zn", 0.3626, 0.5247, 0.7933], ["Zn", 0.6895, 0.0116, 0.8739], ["Zn", 0.3197, 0.2049, 0.8486], ["Zn", 0.5294, 0.724, 0.84], ["Zn", 0.6757, 0.6663, 0.9435], ["Zn", 0.9916, 0.5102, 0.7723], ["Zn", 0.1456, 0.169, 0.6337], ["Zn", 0.7822, 0.3237, 0.8423], ["O", 0.3423, 0.601, 0.825], ["Zr", 0.3233, 0.4941, 0.6357], ["O", 0.6689, 0.8304, 0.611], ["O", 0.9873, 0.6534, 0.9205], ["O", 0.6168, 0.9996, 0.7556], ["O", 0.3738, 0.4946, 0.9084], ["Zn", 0.2863, 0.6304, 0.6915], ["O", 0.4992, 0.1726, 0.9188], ["Zn", 0.6527, 0.2775, 0.6777]]}, "definitions": "The barrier for holes is the channel's valence edge less the insulator's, and that for electrons is the insulator's conduction edge less the channel's. By our own rule, the glass's valence edge passes over one filled level for every 20 anions, which in oxides usually puts it 0.2 to 0.7 eV under the highest, and with nitrogen can put it further. Its conduction edge passes over up to as many empty levels that are spread over fewer than ten atoms.", "run_times": ["r²SCAN and HSE06 on the channel's crystal (4 atoms): 11 s on 16 vCPUs (Intel Xeon).", "melt, quench and vibrations of the glass with PET-MAD, 6 runs (134 atoms): 2,871 to 3,085 s each on 4 vCPUs (AMD EPYC).", "r²SCAN relaxation of the glass in the DFT code, 6 runs (134 atoms): 192 to 820 s each on 16 vCPUs (AMD EPYC, Intel Xeon).", "levels of the glass in the DFT code, once with HSE06 and twice with dielectric-dependent PBE0, 6 runs (134 atoms): 472 to 1,155 s each on 16 vCPUs (AMD EPYC, Intel Xeon).", "melt and quench of the insulator on the channel with PET-MAD, 10 runs (318 atoms): 826 to 4,331 s each on 16 vCPUs (AMD EPYC, Intel Xeon).", "r²SCAN relaxation of the stack in the DFT code, 10 runs (408 atoms): 367 to 699 s each on 16 vCPUs (AMD EPYC, Intel Xeon)."]}